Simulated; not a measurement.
{"formula": "Cs6Au2H3Cl", "space_group": "C2/m", "property": "effective masses", "method": {"name": "r²SCAN+rVV10 without spin–orbit coupling or phonons, as the bare bands' conductivity masses, averaged over each edge's carriers at 300 K", "program": "The DFT code and BoltzTraP2 26.3.1", "known_error": "In our tests against HSE06 with spin–orbit coupling, r²SCAN's mean masses were 8% off for the electrons of 12 semiconductors and 13% off for the holes of nine, which were mostly too light."}, "notes": ["A carrier's mass is the harmonic mean over directions.", "The distance to the next band is the least at one k-point, among the states within 0.1 eV of the edge.", "A density-of-states mass gives the effective density of states at 300 K, and can lie under the conductivity mass where a band isn't parabolic.", "Coordinates of k are in the reciprocal axes of the conventional cell.", "The remaining notes are on the crystal's structure and ground state.", "In our tests on compounds of Rh, Ir, Pd, Pt or Au with oxygen or a halogen, the gap in r²SCAN+rVV10 was typically 30 to 50% narrower than HSE06's, which may itself be too wide."], "caution": "The crystal's structure or ground state is in some doubt; see the notes after the results.", "structure": {"cell": {"a": 20.664, "b": 4.806, "c": 9.163, "beta": 112.44}, "sites": [["Cs", "4i", 0.1535, 0, 0.1781], ["Cs", "4i", 0.1785, 0, 0.6336], ["Cs", "4i", 0.5094, 0, 0.7724], ["Au", "4i", 0.2934, 0, 0.0466], ["H", "2a", 0, 0, 0], ["H", "4i", 0.336, 0, 0.6028], ["Cl", "2c", 0, 0, 0.5]], "relaxed_in": "r²SCAN+rVV10", "starting_structure": "a calculated one from the Alexandria database"}, "values": {"electron_mass_mₑ": 0.62, "electron_masses_by_direction_mₑ": {"along b": 0.41, "at 7° from c": 0.58, "at 7° from the normal to the bc plane": 1.4}, "electron_density_of_states_mass_mₑ": 0.92, "effective_density_of_conduction_states_at_300_K_per_cm3": 2.2e+19, "conduction_bottom_at": "Γ", "distance_to_the_next_conduction_band_eV": 0.63, "hole_mass_mₑ": 1.0, "hole_masses_by_direction_mₑ": {"along b": 0.87, "at 5° from the normal to the ab plane": 0.94, "at 5° from a": 1.4}, "hole_density_of_states_mass_mₑ": 0.9, "effective_density_of_valence_states_at_300_K_per_cm3": 2.2e+19, "valence_top_at": "zone-boundary point k = (1, 0, 0)", "distance_to_the_next_valence_band_eV": 1.25}, "ground_state": {"method": "r²SCAN+rVV10", "program": "dft", "energy_above_hull_meV_per_atom": 26, "magnetic_order": "none"}, "notes_on_the_results": {"notes": ["The remaining notes are on the crystal's structure and ground state.", "The crystal's relaxation moved far from the starting structure."]}, "run_times": {"this_property": ["r²SCAN+rVV10 single point with band energies, 5 runs (12 atoms, 24 k-points): from 8 s (bands at 40 k-points) to 56 s (bands at 320 k-points) on 16 vCPUs (Intel Xeon), summing to 2.1 min.", "BoltzTraP2, band interpolation and Boltzmann transport (12 atoms, 2 bands, 546 irreducible k-points): 3 s on 4 vCPUs (Intel Xeon).", "Together these used 33 vCPU-minutes."]}}